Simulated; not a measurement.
{"formula": "Cs2PaBr2Cl4", "space_group": "C2/m", "property": "orbital make-up of the electronic states", "method": {"name": "r²SCAN+rVV10, with Löwdin's projections of the states", "program": "our DFT code", "known_error": "In our tests on 61 crystals, our DFT code and VASP agreed within 0.05 eV on a centre and 1 point on a share nine times in ten, but another choice of orbitals often changes a share by 10 to 60% of itself, and typically moves a centre by 0.1 eV, or by 0.3 for an early metal's d and 0.7 for a metal's p."}, "notes": ["Our DFT code projects the states on free atoms' orbitals, made orthogonal by Löwdin's method, and our own script averages over energy, so counts and shares are approximate.", "A shell's centre is the mean energy of the middle 80% of its filled states, over all its element's atoms, and its marks are the means around their 10% and 90% points. Its count includes its share of the bonds, so a formally empty shell has one too.", "Energies are from the valence-band top, and states are counted down to −12 eV, or −17 for Cs 5p, Pa 6d, Br 4p and Cl 3p. A shell may have gaps between its marks, so its centre is a mean and needn't be a level. Weight in a distant band can pull a mark far out, and the centre too.", "In reality the 5f states of Pa are much changed by spin–orbit coupling and by correlation, which are left out, so their figures are only a rough guide.", "The shares of the highest filled and the lowest empty state are means over any states that are degenerate with them. Those within 0.3 eV can differ, since a flatter band nearby can outweigh that state.", "The rest of the states lies in shells that aren't named, such as most elements' outer s, or in no orbital, as between the atoms. Most metals' empty p shells aren't projected on, so their neighbours' counts and shares take in part of that weight.", "The empty d shell of Cs isn't projected on, so the other atoms' shares take in part of that weight.", "The d shell of Pa is wide enough to take in part of the neighbours' states, so its weight in the filled states can be too high.", "These states are calculated without spin–orbit coupling, which would split Br 4p and Cs 5p.", "The remaining notes are on the crystal's structure and ground state.", "Few compounds of Pa have been made, so a missing competing phase is likelier than usual.", "A partly filled 5f shell has several states in r²SCAN, and a calculation can end in one that is up to 0.1 eV per atom above the lowest, with another gap and another ranking of the magnetic orders.", "r²SCAN puts the filled 5f levels of protactinium too high and the empty ones too low, so the real gap may be much wider than r²SCAN's, as it was by 1.5 to 2 eV in our tests of three dioxides.", "With spin–orbit coupling a gap in r²SCAN+rVV10 is usually too narrow, so it needn't be nearer the real one than the gap without.", "r²SCAN+rVV10 can choose the wrong magnetic order, or give one to a crystal that really has none."], "caution": "The crystal's structure or ground state is in some doubt; see the notes after the results.", "values": {"filled_shells": {"Cs 5p": {"electrons_per_atom": 6.0, "centre_eV": -8.8, "lower_mark_eV": -8.9, "upper_mark_eV": -8.7}, "Pa 6d": {"electrons_per_atom": 2.2, "centre_eV": null, "lower_mark_eV": null, "upper_mark_eV": -3.9}, "Pa 5f": {"electrons_per_atom": 1.8, "centre_eV": -1.56, "lower_mark_eV": -4.0, "upper_mark_eV": 0.0}, "Br 4p": {"electrons_per_atom": 5.4, "centre_eV": -3.46, "lower_mark_eV": -4.6, "upper_mark_eV": -2.9}, "Cl 3p": {"electrons_per_atom": 5.4, "centre_eV": -4.06, "lower_mark_eV": -5.1, "upper_mark_eV": -3.2}}, "shares_within_0.3_eV_of_the_valence_band_top_percent": {"Pa 5f": 100}, "shares_within_0.3_eV_of_the_conduction_band_bottom_percent": {"Pa 5f": 86, "Cl 3p": 7, "Br 4p": 4, "the rest": 3}, "shares_of_the_highest_filled_state_percent": {"Pa 5f": 100}, "shares_of_the_lowest_empty_state_percent": {"Pa 5f": 89, "Br 4p": 5, "Cl 3p": 3, "the rest": 3}, "other_spins_edge_below_the_valence_band_top_eV": 2.75, "other_spins_edge_above_the_conduction_band_bottom_eV": 0.43, "top_and_bottom_have_opposite_spins": false}, "structure": {"cell": {"a": 13.281, "b": 7.53, "c": 6.087, "beta": 91.32}, "sites": [["Cs", "4i", 0.3394, 0, 0.262], ["Pa", "2a", 0, 0, 0], ["Br", "4i", 0.1759, 0, 0.753], ["Cl", "8j", 0.0815, 0.254, 0.2442]], "relaxed_in": "r²SCAN+rVV10", "starting_structure": "a calculated one from the Alexandria database"}, "ground_state": {"method": "r²SCAN+rVV10", "program": "our DFT code", "energy_above_hull_meV_per_atom": 3, "magnetic_order": "ferromagnetic", "kind_of_order_is_decided_in_this_method": false}, "notes_on_the_results": {"notes": ["Part of Pa 6d lies far down, among the s bands, which pull its lower mark down to −16.3 eV, and can pull its centre too, which comes out at −6.65 eV, so neither is given as a value.", "The highest energy at which Cs 5p holds most of the states is −8.71 eV, and the next band begins 3.30 eV above that.", "The remaining notes are on the crystal's structure and ground state.", "The ground state's moments on protactinium are the spins alone, without the orbital moments that spin–orbit coupling brings. The real moments on protactinium, and their order, may be quite different, or they may vanish.", "The magnetic order is undecided, since the lowest states are too close to rank with confidence.", "The gap depends on the order: in r²SCAN+rVV10 and on the same k-points, another state, with opposed spins and no net moment, has a gap that is 0.08 eV wider."]}, "run_times": {"this_property": ["Our DFT code, r²SCAN+rVV10 single point with density of states (9 atoms, 4×4×4 k-mesh, 9×9×9 k-mesh for the density of states, spin-polarised): 34 s on 16 vCPUs (AMD EPYC)."]}}